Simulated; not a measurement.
{"formula": "Ag2CuO2", "space_group": "Immm", "property": "relaxed structure and formation energy", "method": {"name": "r²SCAN", "program": "dft", "known_error": "On oxides and halides in our tests, it missed measured formation enthalpies by 0.07 eV per atom and volumes by 1% on average. Its competing phases and elements may have used any of our builds. Put on one zero, their energies agreed within 0.13 meV per atom in nine of ten, but about one magnetic run in fifty ended in another state."}, "notes": ["A learned potential took the relaxation's first steps, and DFT finished it. No distortion of lower symmetry was looked for, except any that an order of spins or orbitals brings, so the crystal may be unstable against one.", "The hull is built from a list of measured and predicted phases of these elements, in the same method. Most of those were relaxed by a learned potential and then loosely by DFT, which in a few left the potential's cell as it was.", "In our tests the cohesive energies of 22 transition metals missed by 0.4 eV per atom on average, and a compound carries its elements' errors in proportion.", "The formation energy is relative to fcc Ag, fcc Cu and O₂ molecules.", "The relaxed crystal is itself among the listed phases, one from the Materials Project.", "r²SCAN binds monovalent Cu in oxides too weakly against divalent Cu and the metal, by about 0.1 eV for each Cu atom in our test against measurement. So it makes Cu₂O unstable against CuO and Cu, though the real one is stable.", "Without a U, r²SCAN can turn an insulating oxide or halide with moments into a metal.", "r²SCAN can give a metal moments that are too large, or that the real one lacks, and can choose the wrong order."], "caution": "Some of these results are doubtful; see the notes after them.", "values": {"formation_energy_eV_per_atom": -0.356, "energy_above_hull_meV_per_atom": 54, "cohesive_energy_eV_per_atom": 3.42, "band_gap_eV": 0.0, "states_at_fermi_level_per_eV_per_atom": 0.14, "unenhanced_sommerfeld_coefficient_mJ_per_K2_per_mol_of_atoms": 0.34, "density_g_per_cm3": 8.02, "volume_Å3_per_atom": 12.88, "magnetic_order": "antiferromagnetic", "kind_of_order_is_decided_in_this_method": true, "net_moment_μB_per_formula_unit": 0.0, "dimensions_of_bonding": 3, "is_polar": false, "nearest_neighbours_Å": {"Cu–O": 1.95, "Ag–O": 2.24}, "neighbours": {"Ag": "4 O (2 at 2.24 and 2 at 2.63 Å, the nearest two 172° apart), 3 Ag (2 at 2.91 and 1 at 2.93 Å) and 4 Cu at 3.04 Å", "Cu": "4 O at 1.95 Å, 2 Cu at 2.91 Å and 8 Ag at 3.04 Å", "O": "2 Cu at 1.95 Å (96° apart) and 4 Ag (2 at 2.24 and 2 at 2.63 Å)"}, "lowest_mixture_of_other_formulas": [{"formula": "Ag3O", "space_group": "P-31m", "share_of_atoms": 0.4, "formation_energy_eV_per_atom": -0.128, "structure_is_from": "the Materials Project"}, {"formula": "AgCuO2", "space_group": "P6_3/mmc", "share_of_atoms": 0.4, "formation_energy_eV_per_atom": -0.511}, {"formula": "CuO", "space_group": "C2/c", "share_of_atoms": 0.2, "formation_energy_eV_per_atom": -0.771, "structure_is_from": "the Materials Project"}], "energy_above_that_mixture_meV_per_atom": 54}, "structure": {"cell": {"a": 2.907, "b": 4.47, "c": 9.913}, "sites": [["Ag", "4i", 0, 0, 0.3524], ["Cu", "2a", 0, 0, 0], ["O", "4j", 0.5, 0, 0.1315]], "relaxed_in": "r²SCAN", "before_relaxation": {"source": "a calculated one from the Materials Project", "space_group": "Immm", "cell": {"a": 2.944, "b": 4.523, "c": 10.061}, "sites": [["Ag", "4i", 0, 0, 0.3508], ["Cu", "2a", 0, 0, 0], ["O", "4j", 0.5, 0, 0.1301]]}}, "notes_on_the_results": {"notes": ["The states at the Fermi level are averaged over about 0.1 eV. Its bands overlap so little that this average may be what gives it most of them, so they and the Sommerfeld coefficient are only rough.", "Through its 4 O, Ag shares edges with 4 Ag and 1 Cu, and corners with 4 Ag (Ag–O–Ag 67 to 172°) and 6 Cu. Through its 4 O, Cu shares edges with 2 Ag and 2 Cu, and corners with 12 Ag.", "The AgCuO₂ in the mixture lies 28 meV per atom below a measured form, which is in space group C2/m (COD 1509290).", "Learned potentials relaxed some other structures of this formula and put them higher, and DFT didn't calculate them. The nearest is in space group I4/mmm, and is estimated to lie about 180 meV per atom higher.", "It has no gap, as the valence and conduction bands overlap, by at least 0.13 eV."]}, "run_times": {"relaxation_and_ground_state": ["The learned potential PET-MAD, first guess at the structure, which DFT may not use (5 atoms): 10 s on 4 vCPUs (AMD EPYC).", "r²SCAN single point, 7 runs: from 7 s (5 atoms, 135 k-points, spin-polarised) to 33 s (10 atoms, 384 k-points, spin-polarised, light settings) on 4 vCPUs (AMD EPYC), summing to 1.9 min.", "r²SCAN single point, 7 runs (spin-polarised, light settings): from 9 s (10 atoms, 400 k-points) to 45 s (20 atoms, 256 k-points) on 16 vCPUs (AMD EPYC), summing to 2.6 min.", "r²SCAN relaxation, 6 runs (spin-polarised): from 13 s (5 atoms, 648 k-points, 8 steps) to 2.2 min (20 atoms, 480 k-points, 2 steps) on 16 vCPUs (AMD EPYC), summing to 5.1 min.", "r²SCAN single point with band energies, 4 runs (20 atoms, 480 k-points, spin-polarised): from 91 s (bands at 30 k-points) to 2.0 min (bands at 233 k-points) on 16 vCPUs (AMD EPYC), summing to 7.2 min.", "Together these used 4.1 vCPU-hours."]}}